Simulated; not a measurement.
{"formula": "La4As2PTe", "space_group": "P2/m", "property": "plasma frequency and Fermi velocity", "method": {"name": "r²SCAN+rVV10", "program": "The DFT code and BoltzTraP2 26.3.1", "known_error": "In our tests on 28 metals, its plasma frequencies missed the measured ones by 13% in the median and were mostly too high, most of all in the magnets Fe and FeSn, at 1.7 and 2.6 times the measured."}, "notes": ["BoltzTraP2 interpolated the bands from 666 irreducible k-points. The sums over the Fermi surface are at 300 K, without spin–orbit coupling. The plasma frequency is Drude's, unscreened. All electrons are taken to have one mean free path λ, which isn't calculated. Correlations that make electrons heavier are left out."], "values": {"plasma_frequency_eV": 3.29, "rms_fermi_velocity_1e5_m_per_s": 6.95, "resistivity_times_mean_free_path_1e-16_ohm_m2": 31.7, "lowest_plasma_frequency_eV": 3.19, "highest_plasma_frequency_eV": 3.4, "resistivity_times_mean_free_path_along_best_axis_1e-16_ohm_m2": 30.2, "resistivity_times_mean_free_path_along_worst_axis_1e-16_ohm_m2": 33.8}, "structure": {"cell": {"a": 7.597, "b": 4.382, "c": 7.631, "beta": 109.25}, "sites": [["La", "2m", 0.247, 0, 0.7608], ["La", "2n", 0.2374, 0.5, 0.233], ["As", "1a", 0, 0, 0], ["As", "1f", 0, 0.5, 0.5], ["P", "1e", 0.5, 0.5, 0], ["Te", "1g", 0.5, 0, 0.5]], "relaxed_in": "r²SCAN+rVV10", "starting_structure": "a calculated one from the Alexandria database"}, "ground_state": {"method": "r²SCAN+rVV10", "program": "dft", "energy_above_hull_meV_per_atom": 26, "magnetic_order": "none"}, "notes_on_the_results": {"notes": ["The plasma frequency is 3.40 eV along b, 3.29 at 8° from [101] and 3.19 at 8° from [10−1], with a root mean square of 3.29. On their own k-mesh, these sums have 0.26 states per eV and atom at the Fermi level.", "The resistivity times λ is 30.2 × 10⁻¹⁶ Ω m² along b, 31.2 at 7° from [101] and 33.8 at 6° from [10−1], with a harmonic mean of 31.7."]}, "run_times": {"this_property": ["r²SCAN+rVV10 single point with band energies, 5 runs (8 atoms, 200 k-points): from 14 s (bands at 241 k-points) to 24 s (bands at 666 k-points) on 16 vCPUs, summing to 98 s.", "BoltzTraP2, band interpolation and Boltzmann transport, 3 runs (8 atoms, 2 bands): from 2 s (241 irreducible k-points) to 4 s (666 irreducible k-points) on 4 vCPUs (AMD EPYC), summing to 9 s.", "Together these used 27 vCPU-minutes."]}}